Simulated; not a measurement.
{"formula": "Nd2WO6", "space_group": "P2_12_12_1", "property": "refractive index and optical absorption", "method": {"name": "r²SCAN by independent particles, moved to HSE06's gap, without excitons, local fields, phonons or spin–orbit coupling", "program": "our DFT code"}, "notes": ["If p, d or f levels of W form a band edge, spin–orbit coupling mixes them, which can brighten a weak or forbidden transition, though not one that parity forbids, and can shrink the spread between polarisations. The 4f electrons of Nd are held in the core, so every transition from or to them is missing, and the real crystal can absorb light below these onsets.", "The onsets share the error of HSE06's gap. In our tests on 35 oxides of early transition metals to which it gave over 4 eV, HSE06's gap was always wider than the measured one, mostly an edge of absorption, by 1.0 eV on average.", "Coordinates of k are in the reciprocal axes of the conventional cell.", "The remaining notes are on the crystal's structure and ground state.", "Nd is calculated as trivalent, with its 4f electrons held in the core, so their moment and levels are left out. Its PAW file is pslibrary's, regenerated with an added f projector that was set by agreement with VASP.", "The gap in r²SCAN is usually too narrow, but the 4f levels that are left out, above all Pr's and Tb's, can really lie inside a wide gap, and make the real one narrower still.", "The ground state's values with spin–orbit coupling are our DFT code's without it, plus the changes that VASP finds in r²SCAN, since our DFT code can't add it with our PAW files that hold 4f electrons in the core."], "caution": "Some of these results are doubtful; see the notes after them.", "structure": {"cell": {"a": 5.394, "b": 9.315, "c": 10.202}, "sites": [["Nd", "4a", 0.0253, 0.104, 0.4626], ["Nd", "4a", 0.0301, 0.2191, 0.8693], ["W", "4a", 0.0423, 0.4957, 0.3513], ["O", "4a", 0.066, 0.8505, 0.0244], ["O", "4a", 0.1708, 0.9504, 0.2848], ["O", "4a", 0.1842, 0.636, 0.241], ["O", "4a", 0.1939, 0.6355, 0.8219], ["O", "4a", 0.2195, 0.1098, 0.0642], ["O", "4a", 0.2476, 0.4102, 0.9897]], "relaxed_in": "r²SCAN", "starting_structure": "a calculated one from the Materials Project"}, "values": {"refractive_index_at_long_wavelengths": 2.07, "electronic_permittivity": 4.3, "refractive_index_at_589_nm": 2.13, "refractive_index_at_589_nm_by_polarisation": {"along a": 2.15, "along b": 2.11, "along c": 2.12}, "birefringence_at_long_wavelengths": 0.035, "birefringence_at_589_nm": 0.038, "abbe_number": 30, "onset_of_direct_absorption_at_1_per_μm_eV": 4.91, "onset_above_band_gap_eV": 0.02, "onset_of_direct_absorption_at_10_per_μm_eV": 5.23, "direct_absorption_at_589_nm_per_μm": 0, "efficiency_of_an_ideal_solar_cell_0.5_μm_thick_by_direct_absorption_percent": 0.0}, "ground_state": {"method": "r²SCAN", "program": "our DFT code", "energy_above_hull_meV_per_atom": 0, "magnetic_order_without_4f_moments": "none"}, "notes_on_the_results": {"notes": ["Every transition is moved up by 1.09 eV, which makes the least direct gap 4.89 eV, as in HSE06. That is also its band gap, to within 0.02 eV.", "The transition across r²SCAN's least direct gap, at the zone-boundary point k = (0, 0.5, 0.5), is weak: its Kane energy 2|p|²/m is 0.07 eV, as a mean over polarisations (0.20 along a, 0.00 along b and 0.00 along c). Several states lie at each end, and the Kane energy is summed over those at one end. The first transition at that point whose mean Kane energy is 1 eV or more lies 0.76 eV higher.", "Some polarisation reaches 1 per μm at 4.89 eV, and at 5.06 eV all of them do, a spread of 0.17 eV. By axis, it is first reached at 4.89 eV along a, 5.03 eV along b and 5.06 eV along c.", "Up to 12 eV, the mean ε₂, smoothed, has peaks of 7.1 at 6.1 eV and 5.7 at 10.9 eV.", "Spin–orbit coupling, which is left out, narrows the least direct gap by an estimated 0.09 eV, and may move the onsets by as much."], "on_the_method": {"known_error": "We have no test with 4f electrons held in the core, and in our tests on 54 other crystals with direct gaps over 1.2 eV, it missed the refractive index measured below the gap by 3% on average."}}, "run_times": {"this_property": ["Our DFT code, HSE06 single point with band energies (36 atoms, 12 k-points, bands at 6 k-points): 8.4 min on 16 vCPUs (AMD EPYC).", "Our DFT code, r²SCAN single point with independent-particle optics, 2 runs (36 atoms, 32 k-points): 1.7 min (1 k-point for the optics, 123 empty bands) and 25 min (169 empty bands) on 4 vCPUs (AMD EPYC).", "Together these used 4.0 vCPU-hours."]}}